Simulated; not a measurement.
{"formula": "Na4CeTb3S8", "space_group": "R-3m", "property": "magnetic ground state among collinear orders", "method": {"name": "r²SCAN", "program": "our DFT code", "known_error": "On compounds of Ce, Yb and the actinides in our tests, it told rightly whether a magnet has a net moment or is an antiferromagnet in 29 of 41, and gave moments to 30 of 43 that have no magnetic order. Its competing phases and elements may have used any of our builds. Put on one zero, their energies agreed within 0.13 meV per atom in nine of ten, but about one magnetic run in fifty ended in another state."}, "notes": ["The moments are spins alone, and a site's is that within a sphere whose radius is about 0.4 of its atom's shortest bond.", "Tb is calculated as trivalent, with its 4f electrons held in the core, so their moment and levels are left out. Its PAW file is pslibrary's, regenerated with an added f projector that was set by agreement with VASP.", "r²SCAN leaves the 4f electron of trivalent Ce at the Fermi level, which can make an insulator a metal. A partly filled 4f shell has several states in r²SCAN, and a calculation can end in one that is up to 0.1 eV per atom above the lowest.", "Beside the open 4f shell of trivalent Ce, Eu or Yb, the gap in r²SCAN usually opens at the 4f levels, and was 4 to 8 times too narrow in our tests on five oxides.", "The moment on Ce is the spin alone, without the orbital moment, which opposes the spin and is usually larger."], "caution": "Some of these results are doubtful; see the notes after them.", "values": {"magnetic_order_without_the_4f_moments_of_Tb": "ferromagnetic", "kind_of_order_is_decided_in_this_method": false, "net_moment_without_the_4f_moments_of_Tb_μB_per_formula_unit": 1.0, "magnetisation_without_the_4f_moments_of_Tb_T": 0.031, "site_moments_without_the_4f_moments_of_Tb_μB": {"Ce": 0.99}, "list_of_orders": [{"order": "spins opposed in 2/3 of the Ce–Ce pairs at 8.07 Å and 1/3 at 8.10 Å", "energy_meV_per_magnetic_atom": -1.1}, {"order": "spins opposed in none of the Ce–Ce pairs at 8.07 Å and all at 8.10 Å", "energy_meV_per_magnetic_atom": -0.1}, {"order": "parallel spins", "energy_meV_per_magnetic_atom": 0}, {"order": "spins opposed in 2/3 of the Ce–Ce pairs at 8.07 Å and 2/3 at 8.10 Å", "energy_meV_per_magnetic_atom": 0.1}]}, "structure": {"cell": {"a": 8.071, "c": 19.87}, "sites": [["Na", "3a", 0, 0, 0], ["Na", "9e", 0.5, 0, 0], ["Ce", "3b", 0, 0, 0.5], ["Tb", "9d", 0.5, 0, 0.5], ["S", "6c", 0, 0, 0.2427], ["S", "18h", 0.1627, 0.8373, 0.0896]], "relaxed_in": "r²SCAN", "starting_structure": "a calculated one from the Alexandria database"}, "ground_state": {"method": "r²SCAN", "program": "our DFT code", "energy_above_hull_meV_per_atom": 4}, "notes_on_the_results": {"notes": ["By their coarse meshes of k-points, the list's energies can be several meV off.", "The magnetic order is undecided, since the lowest states are too close to rank with confidence. One of them has opposed spins and no net moment, and the values are for another. The spins lie 8.1 Å or more apart and hardly couple, so they would be paramagnetic at all but the lowest temperatures.", "No state is clearly lower than this one, of those found from five collinear starts. The list's distances and energies, per Ce, are from rougher runs with fewer k-points, on the structure relaxed from parallel spins. With the full k-points, and relaxed only where that promised a gain, the best other state lies 0.1 meV per Ce lower. That is so slight that parallel spins are shown by convention. The list leaves out the state without moments, which lies at +649."]}}